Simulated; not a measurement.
{"formula": "La3SI7", "space_group": "P3m1", "property": "relaxed structure and formation energy", "method": {"name": "r²SCAN+rVV10", "program": "our DFT code", "known_error": "On layered crystals in our tests, it missed measured formation enthalpies by 0.08 eV per atom and volumes by 1.9% on average. Its competing phases and elements may have used any of our builds. Put on one zero, their energies agreed within 0.13 meV per atom in nine of ten, but about one magnetic run in fifty ended in another state."}, "notes": ["A learned potential took the relaxation's first steps, and DFT finished it. No distortion of lower symmetry was looked for, except any that an order of spins or orbitals brings, so the crystal may be unstable against one.", "The values with spin–orbit coupling rest on a further run, with no atom moved. All the others leave it out. In our tests on six compounds, our DFT code and VASP differed by 0.01 eV per atom on average in the coupling's effect on the formation energy.", "The hull is built from a list of measured and predicted phases of these elements, in the same method. Most of those were relaxed by a learned potential and then loosely by DFT, which in a few left the potential's cell as it was.", "A label such as I1 counts that element's sites, in the structure's order.", "Our list of phases has no other structure of this formula, so none was compared.", "The gap of a halide in r²SCAN+rVV10 is typically 25 to 35% too narrow, by our tests.", "With spin–orbit coupling a gap in r²SCAN+rVV10 is usually too narrow, so it needn't be nearer the real one than the gap without."], "values": {"formation_energy_eV_per_atom": -1.794, "energy_above_hull_meV_per_atom": 99, "cohesive_energy_eV_per_atom": 4.15, "band_gap_eV": 3.07, "gap_is_direct": true, "least_direct_gap_eV": 3.07, "density_g_per_cm3": 4.54, "volume_Å3_per_atom": 44.47, "magnetic_order": "none", "formation_energy_with_spin_orbit_eV_per_atom": -1.781, "band_gap_with_spin_orbit_eV": 2.8, "least_direct_gap_with_spin_orbit_eV": 2.8, "dimensions_of_bonding": 2, "is_polar": true, "nearest_neighbours_Å": {"La–S": 2.76, "La–I": 3.18}, "neighbours": {"La": "1 S at 2.76 Å and 5 I (4 at 3.18 and 1 at 3.32 Å) [LaSI₅ octahedron, angles 86 to 100°]", "S": "3 La at 2.76 Å", "I1": "3 La at 3.32 Å", "I2": "2 La at 3.18 Å (97° apart)", "I3": "2 La at 3.18 Å (85° apart)"}, "lowest_mixture_of_other_formulas": [{"formula": "LaI3", "space_group": "Cmcm", "share_of_atoms": 0.727, "formation_energy_eV_per_atom": -1.773, "structure_is_from": "the Materials Project"}, {"formula": "LaSI", "space_group": "Pbca", "share_of_atoms": 0.273, "formation_energy_eV_per_atom": -2.215, "structure_is_from": "the Materials Project"}], "energy_above_that_mixture_meV_per_atom": 99}, "structure": {"cell": {"a": 9.054, "c": 6.89}, "sites": [["La", "3d", 0.1583, 0.8417, 0], ["S", "1a", 0, 0, 0.176], ["I", "1b", "1/3", "2/3", 0.7293], ["I", "3d", 0.5011, 0.4989, 0.2469], ["I", "3d", 0.8331, 0.1669, 0.7248]], "relaxed_in": "r²SCAN+rVV10", "before_relaxation": {"source": "a calculated one from the Alexandria database", "space_group": "P3m1", "cell": {"a": 9.203, "c": 7.635}, "sites": [["La", "3d", 0.1578, 0.8422, 0], ["S", "1a", 0, 0, 0.1514], ["I", "1b", "1/3", "2/3", 0.7573], ["I", "3d", 0.4956, 0.5044, 0.2257], ["I", "3d", 0.8347, 0.1653, 0.7537]]}}, "notes_on_the_results": {"notes": ["Through its 1 S and 5 I, La shares edges with 4 La.", "The strongest bonds, judged by their lengths, form layers, and the shortest contact between those is I–I at 4.20 Å.", "The formation energy is relative to double hcp La, orthorhombic S₈ and solid I₂.", "No moments survive from a start with parallel spins.", "The band gap is direct, at Γ."]}, "run_times": {"relaxation_and_ground_state": ["The learned potential PET-MAD, first guess at the structure, which DFT may not use (11 atoms): 13 s on 4 vCPUs (Intel Xeon).", "Our DFT code, r²SCAN+rVV10 single point, 2 runs (11 atoms): 17 s (18 k-points) and 42 s (36 k-points, spin-polarised) on 4 vCPUs (Intel Xeon).", "Our DFT code, r²SCAN+rVV10 relaxation, 2 runs (11 atoms): 14 s (36 k-points, 7 steps) and 15 s (96 k-points, 2 steps) on 16 vCPUs.", "Our DFT code, r²SCAN+rVV10 single point with band energies (11 atoms, 36 k-points, bands at 50 k-points): 12 s on 16 vCPUs (Intel Xeon).", "Our DFT code, r²SCAN+rVV10 single point with band energies, 3 runs (11 atoms, 36 k-points): from 31 s (bands at 5 k-points) to 62 s (bands at 21 k-points) on 4 vCPUs (Intel Xeon), summing to 2.4 min.", "Our DFT code, r²SCAN+rVV10+SOC single point with band energies, 2 runs (11 atoms, 18 k-points): 38 s (bands at 10 k-points) and 61 s (with a search for the band edges over many further k-points) on 16 vCPUs (Intel Xeon).", "Together these used 52 vCPU-minutes."]}}